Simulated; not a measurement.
{"formula": "Zr5Pt0.75Sb2.25", "space_group": "P6_3/mcm", "property": "random alloy", "of": {"alloy": "Zr5(Pt1-xSbx)3", "x": 0.75}, "method": {"name": "r²SCAN on a special quasirandom cell of 64 atoms, at 0 K and without the entropy of mixing", "program": "The DFT code, and icet 4.0 for the arrangement", "known_error": "We have no test on such alloys, and in our tests on eight alloys of two metals, the mixing energy missed the measured or fitted one by 17 meV per atom on average, and by 48 in Cu–Au."}, "notes": ["The distances are means over each shared site's 11 nearest atoms.", "The formation energy is relative to ω-Zr (lower in r²SCAN than its usual form), fcc Pt and rhombohedral Sb."], "values": {"mixing_energy_meV_per_atom": 3.2, "interaction_parameter_eV_per_shared_site": 0.045, "formation_energy_eV_per_atom": -0.8, "net_spin_moment_μB_per_atom": 0.0, "density_g_per_cm3": 8.27, "volume_Å3_per_atom": 21.99, "volume_above_vegards_law_percent": 0.5, "mean_nearest_neighbour_distances_Å": {"Zr–Pt": 2.93, "Zr–Sb": 3.0, "Pt–Pt": 3.15, "Pt–Sb": 3.46, "Sb–Sb": 3.47}}, "structure": {"cell": {"a": 8.428, "c": 5.718}, "sites": [["Zr", "4d", "1/3", "2/3", 0], ["Zr", "6g", 0.2537, 0, 0.25], [{"Pt": 0.25, "Sb": 0.75}, "6g", 0.6133, 0, 0.25]], "relaxed_in": "r²SCAN", "starting_structure": "one between the relaxed Zr5Pt3 and Zr5Sb3, both begun in the structure of Zr5Pt3, which is a calculated one from the Materials Project"}, "ground_state": {"method": "r²SCAN", "program": "dft", "energy_above_hull_meV_per_atom": 49}, "notes_on_the_results": {"notes": ["Among measured and predicted phases the hull is of Zr6PtSb2 (P-62m), Zr10Sb7 (P-31m) and ZrPt (Cmcm), and lies 46 meV per atom below the end members in this structure, from which the mixing energy is taken.", "The mixing energy takes the end members on the cell's own k-points, and would be 3.2 meV per atom with them on their usual meshes. In our tests on small cells of metals, the k-points left errors of up to 4 meV per atom in the mixing energy.", "The cell's spins were started in the ferromagnetic order that was found for Zr5Sb3. No other start was tried, so a lower state may exist, and a real alloy's spins may be disordered. The mixing energy is taken from each end member's own lowest state, which for Zr5Pt3 has no moments.", "The cell ended with next to no moment.", "The structure is the supercell's average, in Zr5Pt3's symmetry, and the atoms lie up to 0.30 Å from its sites. A learned potential took the relaxation's first steps, and DFT finished it."]}, "run_times": {"this_property": ["r²SCAN single point, 11 runs (16 atoms): from 12 s (175 k-points, light settings) to 61 s (175 k-points, spin-polarised, light settings) on 4 vCPUs, summing to 4.9 min.", "r²SCAN single point, 7 runs (spin-polarised, light settings): from 15 s (16 atoms, 175 k-points) to 1.9 min (32 atoms, 100 k-points) on 16 vCPUs (AMD EPYC), summing to 3.8 min.", "r²SCAN relaxation, 2 runs (16 atoms): 13 s (175 k-points, 6 steps) and 17 s (324 k-points, 4 steps) on 16 vCPUs (AMD EPYC).", "r²SCAN single point with band energies (16 atoms, 200 k-points, bands at 78 k-points): 12 s on 16 vCPUs (AMD EPYC).", "r²SCAN single point with density of states (16 atoms, 96 k-points, 768-point k-mesh for the density of states): 9 s on 16 vCPUs (AMD EPYC).", "r²SCAN+SOC single point with density of states (16 atoms, 96 k-points, 768-point k-mesh for the density of states): 45 s on 16 vCPUs (AMD EPYC).", "The learned potential PET-MAD, first guess at the structure, which DFT may not use (16 atoms): 9 s on 4 vCPUs (AMD EPYC).", "r²SCAN single point, 5 runs (16 atoms): from 14 s (150 k-points, light settings) to 92 s (150 k-points, spin-polarised, light settings) on 4 vCPUs (AMD EPYC), summing to 4.0 min.", "r²SCAN single point, 15 runs: from 11 s (16 atoms, 6×6×6 k-mesh, spin-polarised, light settings) to 3.2 min (64 atoms, 75 k-points) on 16 vCPUs (AMD EPYC), summing to 11 min.", "r²SCAN relaxation, 3 runs (spin-polarised): from 26 s (16 atoms, 175 k-points, 4 steps) to 9.1 min (64 atoms, 36 k-points, 5 steps) on 16 vCPUs (AMD EPYC), summing to 18 min.", "r²SCAN single point with band energies (16 atoms, 324 k-points, bands at 78 k-points, spin-polarised): 40 s on 16 vCPUs (AMD EPYC).", "The learned potential PET-OMat, relaxations of the shaken end members, with the choice of their supercell (64 atoms): 23 s on 4 vCPUs (Intel Xeon).", "icet and the learned potential PET-OMat, search for a special quasirandom structure, and its relaxation to start DFT from (64 atoms): 45 s on 4 vCPUs (AMD EPYC).", "Together these used 10 vCPU-hours.", "Of these, the runs added for a random alloy's supercell (methods run: r²SCAN, a learned potential) used 9.8 vCPU-hours.", "A calculation may also rest on runs that weren't added for it.", "Its runs, timed or not, include those on its pure end members."]}}